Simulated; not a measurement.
{"formula": "EuNi9In2", "space_group": "P4/mbm", "property": "Mössbauer parameters", "of": {"nucleus": "151Eu"}, "method": {"name": "r²SCAN", "program": "dft", "known_error": "In our tests its isomer shifts missed 26 measured ones by 1.3 mm/s on average, of a range of 14."}, "notes": ["The parameters are for atoms at rest. Velocities are for the γ ray of 21.54 keV. The coupling is eQVzz, for the ground level's tabulated quadrupole moment Q of +903 mb (Stone, IAEA, INDC(NDS)-0833, 2021).", "The isomer shift is against EuF₃, from the density at the nucleus by a straight line that is fitted to the measured shifts of 26 sites. It spreads the shifts of Eu(II) about half as widely again as they are measured. For Eu(III) it has held only in oxides and a fluoride. Beside Cl and Br, r²SCAN left that ion partly divalent, and its shift 4 mm/s too low. We haven't compared this nucleus's calculated couplings with measured ones.", "Spin–orbit coupling is left out, which can move the gradients at and beside Eu and In. In our tests it moved some heavy elements' by next to nothing, and Bi's in Bi₂Se₃ by over half.", "The gradients are those of the magnetic state, whose order, uneven filling of the orbitals or slight distortion can give a site a gradient or an asymmetry that the structure's symmetry forbids.", "In a metal, Eu that is really trivalent or of intermediate valence can come out too nearly divalent, with a shift that is several mm/s too low.", "The remaining notes are on the crystal's structure and ground state.", "r²SCAN puts Eu's filled 4f levels too high, which narrows the gap of a compound of divalent Eu or closes it, and its volume can be 5% too small. It also binds trivalent Eu too weakly, by about 0.6 eV for each Eu atom beyond its usual error, in our test against measurement.", "r²SCAN can give a metal moments that are too large, or that the real one lacks, and can choose the wrong order."], "caution": "The crystal's structure or ground state is in some doubt; see the notes after the results.", "structure": {"cell": {"a": 8.18, "c": 4.884}, "sites": [["Eu", "2a", 0, 0, 0], ["Ni", "2c", 0, 0.5, 0.5], ["Ni", "8j", 0.0663, 0.2091, 0.5], ["Ni", "8k", 0.1754, 0.6754, 0.2534], ["In", "4g", 0.3751, 0.8751, 0]], "relaxed_in": "r²SCAN", "starting_structure": "a calculated one from the Materials Project"}, "values": {"sites": {"Eu": {"isomer_shift_mm_per_s": -4.8, "quadrupole_coupling_mm_per_s": -4.84, "Vzz_1e21_V_per_m2": -3.85, "asymmetry": 0, "Vzz_axis": "along c"}}}, "ground_state": {"method": "r²SCAN", "program": "dft", "energy_above_hull_meV_per_atom": 13, "magnetic_order": "antiferromagnetic", "kind_of_order_is_decided_in_this_method": false}, "notes_on_the_results": {"notes": ["No hyperfine field is given, since in our tests at Eu and Gd its contact part was 3 to 8 times the whole measured field.", "The remaining notes are on the crystal's structure and ground state.", "The magnetic order is undecided, since the lowest states are too close to rank with confidence.", "In its magnetic order, a distortion shifts atoms by up to 0.02 Å, which is averaged out in the structure that is given."]}, "run_times": {"this_property": ["r²SCAN single point with electric field gradients, 2 runs (48 atoms, spin-polarised): 6.2 min (5×5×5 k-mesh) and 11 min (150 k-points) on 16 vCPUs (AMD EPYC)."]}}